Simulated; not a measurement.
{"formula": "Cs2BiCuCl6", "space_group": "Fm-3m", "property": "band gap", "method": {"name": "HSE06, without phonons or spin–orbit coupling, but for the values that name the coupling", "program": "dft", "known_error": "In our tests on 56 compounds of Tl, Pb or Bi, HSE06 without spin–orbit coupling missed the measured gap by 0.5 eV on average, and was usually too wide."}, "notes": ["The change that spin–orbit coupling makes to the gap is from HSE06 made self-consistent with it.", "In our tests on 16 gaps under 4 eV, HSE06 with the coupling was 0.2 eV narrower than measured on average, and it can be 1 eV narrower in an ionic crystal.", "The remaining notes are on the crystal's structure and ground state.", "r²SCAN binds monovalent Cu in halides too weakly against divalent Cu and the metal, by 0.3 to 0.5 eV for each Cu atom in our tests against measurement. So it makes the real CuCl, CuBr and CuI unstable, and halides with less Cu too stable."], "values": {"band_gap_eV": 2.09, "gap_type": "indirect", "valence_top_at": "X", "conduction_bottom_at": "L", "least_direct_gap_eV": 3.19, "least_direct_gap_at": "L", "band_gap_with_spin_orbit_eV": 1.55, "least_direct_gap_with_spin_orbit_eV": 2.09}, "structure": {"cell": {"a": 10.408}, "sites": [["Cs", "8c", 0.25, 0.25, 0.25], ["Bi", "4a", 0, 0, 0], ["Cu", "4b", 0.5, 0.5, 0.5], ["Cl", "24e", 0.261, 0, 0]], "relaxed_in": "r²SCAN+rVV10", "starting_structure": "a calculated one from the Materials Project"}, "ground_state": {"method": "r²SCAN+rVV10", "program": "dft", "energy_above_hull_meV_per_atom": 2, "band_gap_eV": 1.16, "band_gap_with_spin_orbit_eV": 0.8, "magnetic_order": "none"}, "run_times": {"this_property": ["HSE06 single point (10 atoms, 4×4×4 k-mesh): 11 s on 16 vCPUs (AMD EPYC).", "HSE06 single point with band energies (10 atoms, 16 k-points, bands at 1 k-point): 6 s on 16 vCPUs (AMD EPYC).", "HSE06+SOC single point with band energies (10 atoms, 16 k-points, bands at 1 k-point): 41 s on 16 vCPUs (Intel Xeon).", "Together these used 15 vCPU-minutes."]}}